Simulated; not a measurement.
{"formula": "CaS", "space_group": "Fm-3m", "property": "the electronic and static permittivities, Born charges and optical vibrations at Γ", "method": {"name": "the dielectric response, starting from the crystal as relaxed in r²SCAN+D4", "program": "our DFT code", "run_in": "r²SCAN+D4", "as_run": ["Our DFT code calculated the response to a field by perturbation theory in r²SCAN, and the vibrations at Γ from displacements in r²SCAN+D4, for the relaxed crystal."], "by_quantity": ["birefringence: r²SCAN, of the electrons alone, at long wavelengths; in size", "electronic permittivity: r²SCAN", "refractive index: r²SCAN, of the electrons alone, at long wavelengths"], "in_general": "Perturbation theory gives the electronic permittivity and, except in most magnets, the Born charges. Where it can't take the ground state's functional, another stands in. Harmonic vibrations give the ions' part. Against measurements, r²SCAN's electronic permittivity was typically 5% off (HSE06's 2%), at worst 31% high or 66% low, and the top frequency 3%. Across 120 crystals, r²SCAN's static permittivity was typically 4% off below 20, and 21% above. Our DFT code gives the electrons' response and force constants. A repeat uses VASP. Our own scripts take slopes where runs give only forces or Berry phases, impose symmetry and sum rules, find the modes, and apply Gonze and Lee's formulas."}, "notes": ["Our DFT code calculated the response to a field by perturbation theory in r²SCAN, and the vibrations at Γ from displacements in r²SCAN+D4, for the relaxed crystal."], "structure": {"cell": {"a": 5.679}, "sites": [["Ca", "4a", 0, 0, 0], ["S", "4b", 0.5, 0.5, 0.5]], "relaxed_in": "r²SCAN+D4", "starting_structure": "a measured one from the Crystallography Open Database"}, "values": {"electronic_permittivity": "4.6 (in r²SCAN)", "static_permittivity": 10.6, "refractive_index": "2.146 (in r²SCAN)", "birefringence": "0 (in r²SCAN)", "lowest_optical_vibration_at_Γ_in_cm⁻¹": 233, "highest_vibration_at_Γ_without_the_longitudinal_shift_in_cm⁻¹": 233, "highest_vibration_at_Γ_with_the_longitudinal_shift_in_cm⁻¹": 354}, "notes_on_the_results": {"notes": ["Electronic permittivity ε∞, with the ions held: 4.60. Well below the gap and above the vibrations, the mean gives a refractive index of 2.146.", "Born charges in e, as means over directions: Ca +2.33, S −2.33.", "Static permittivity, with the ions free and the cell held: 10.6. The ions' part comes from the vibration at 233 cm⁻¹, whose kinetic energy is 56% S and 44% Ca.", "Optical vibrations at Γ, without the longitudinal shift, in cm⁻¹: 233* (×3). Those marked * are infrared-active. With the field that a long polar wave brings, the highest frequency in any direction is 354 cm⁻¹."]}, "run_times": {"this_calculation": ["Our DFT code, r²SCAN+D4 finite-difference Γ-point phonons with their ground state (2 atoms, 6×6×6 k-mesh): 6 s on 4 vCPUs (Intel Xeon).", "Our DFT code, r²SCAN DFPT permittivity and Born charges with their ground state (2 atoms, 6×6×6 k-mesh, 6×6×6 k-mesh for the field's response in a reduced basis): 10 s on 4 vCPUs (AMD EPYC).", "Together these used 64 vCPU-seconds."]}}